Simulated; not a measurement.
{"material": "amorphous SiO₂/largely crystalline HfO₂ with an oxide layer of 75% Zr and 25% Ge", "family": "dipole layers between amorphous silica and largely crystalline hafnia", "design": {"dopant": "Zr", "codopant": "Ge", "share": 25}, "added_cations_1e14_per_cm2": {"Ge": 1.81, "Zr": 5.44}, "method": "Learned potentials made this structure. NEP89 quenched the two films, and PET-MAD relaxed them, and then, with every mass set to 25 u, melted the middle of the stack at 5000 K, held it at 3200 K for 4.5 ps, cooled it to 1400 K in 9 ps and then to 100 K, and relaxed it. r²SCAN at 500 eV (PAW, Γ point, dipole correction) then relaxed it for up to 12 steps, towards 0.12 eV/Å. Atoms tagged 0 stayed where the potentials put them, and those tagged 2 moved as one body. The undoped stacks' and crystalline oxides' values were calculated beforehand in the DFT code, with the same PAW files. A threshold shift is the vacuum step of a blank, which is the same stack with a layer of HfO₂, less this stack's.", "check_against_measurements": "This method missed its check: for six elements, differences between mean shifts were 0.32 V off, where 0.25 was allowed and predicting no change gives 0.44. That supports a large change's direction, and not its size. The other quantities are unchecked. No measured shift was compared for Ge. No measured shift was compared for Zr.", "limits": "There is no silicon channel, gate metal or fixed charge, and the layer was put at the interface by hand. The potentials have no explicit long-range electrostatics. PET-MAD's energies favour large dipoles more than r²SCAN's do, so it probably exaggerates differences between layers. The slab's free faces can set its gap. The melt's height is fixed by an assumed volume for each oxide, which the added thickness mostly repeats.", "note": "This is one small glass. Its step scatters from glass to glass by 0.6 to 1.2 V, depending on the layer, so only the mean of many is a prediction. A state's shares are as the DFT code divides it among the atoms, and another division would give other shares.", "zero_of_the_shifts": "The blank only adds HfO₂ to HfO₂, which should shift nothing, yet its vacuum step lies 0.26 ± 0.05 V from that of the stack with no layer, for an unknown cause. So the zero of these shifts is unsure by about that much, and those from the blank were mostly more negative than the measured ones. This layer's mean shift is negative from the blank and positive from the stack with no layer, so the calculation doesn't show which way it moves a threshold.", "threshold_shift_of_all_cells_V": {"mean": -0.097, "standard_error": 0.07, "cells": 127, "mean_from_the_stack_with_no_layer": 0.168}, "r2SCAN": {"vacuum_step_hafnia_less_silica_eV": -1.997, "slab_gap_eV": 4.084, "highest_filled_state_shares": {"Si": 0.0, "O": 0.95, "Hf": 0.05, "Ge": 0.0, "Zr": 0.0}, "lowest_empty_state_shares": {"Si": 0.02, "O": 0.38, "Hf": 0.55, "Ge": 0.0, "Zr": 0.05}, "threshold_shift_V": 0.303, "largest_force_left_eV_per_angstrom": 0.4, "dopants": {"Ge": {"effective_coordination_number": 3.96, "oxygen_bond_angstrom": 1.748, "share_of_its_oxygens_on_Si": 0.25, "share_of_its_oxygens_on_Hf": 0.25}, "Zr": {"effective_coordination_number": 4.75, "oxygen_bond_angstrom": 2.065, "share_of_its_oxygens_on_Si": 0.44, "share_of_its_oxygens_on_Hf": 0.52}}, "Si_O_Si_bridges": 39, "oxygens_on_one_Si": 18, "O_O_bonds": 0}, "structure_from_the_learned_potentials": {"cell_angstrom": [10.5, 10.5, 29.0], "elements": "Si O O O O O Si O O O O O Si Si O Si O O O Si O O O Si O Si Si Si O O Si Si O Si Si Si O O O Si Si O Si O O Si O O O O O Si O Si O O O O Si O Si O Si O O O O O O O O O O O O O O O Hf Hf O O O O O Hf Hf Hf Hf O O O O O O O Hf O Hf Hf O Hf O Hf Hf O O O O O Hf O O O O O O Hf O O O Hf O O Hf Hf O Hf O O Hf O Hf Hf O Hf O O O O O O Hf Hf O O Ge O Zr O Zr O O Zr Zr O O O O O O O O O Ge Zr O Zr", "tags": "110111110011111110000100100001110110001000001000001010101010001011100111111222121221212111212211212222212221112112122112121111122212212211122211111111111111111111111111", "positions_angstrom": [[0.4, 3.529, 10.654], [0.7, 2.189, 14.764], [5.498, 1.942, 7.704], [4.72, 4.963, 12.268], [6.834, 4.718, 10.695], [3.276, 8.864, 10.252], [2.0, 7.839, 10.436], [9.508, 4.374, 10.84], [8.62, 5.064, 6.604], [3.021, 6.167, 7.91], [7.761, 8.816, 16.019], [4.686, 5.099, 14.912], [4.893, 8.874, 10.604], [4.9, 3.5, 15.311], [5.567, 3.669, 16.799], [9.994, 5.352, 16.379], [4.27, 4.49, 9.736], [2.45, 4.68, 5.701], [6.457, 4.384, 7.933], [3.416, 8.642, 6.165], [3.221, 0.674, 7.344], [8.45, 5.882, 8.98], [1.993, 8.897, 6.961], [6.089, 3.212, 6.882], [7.713, 2.026, 16.335], [8.752, 9.887, 7.226], [2.376, 6.126, 6.395], [6.188, 8.374, 7.716], [5.011, 3.895, 5.878], [3.657, 1.52, 9.772], [2.866, 5.239, 9.377], [4.498, 1.336, 11.16], [9.232, 0.253, 5.927], [8.287, 5.375, 10.48], [7.422, 1.895, 14.726], [0.744, 7.982, 7.488], [3.233, 3.182, 7.697], [9.786, 8.64, 7.399], [1.014, 7.857, 9.119], [7.53, 5.58, 7.72], [8.826, 3.444, 6.505], [0.48, 1.343, 7.544], [0.002, 1.269, 5.985], [3.533, 9.895, 5.135], [2.346, 6.755, 14.611], [3.462, 3.5, 6.097], [7.404, 2.807, 6.034], [4.726, 8.61, 7.098], [8.807, 0.345, 8.545], [3.287, 2.171, 5.191], [4.006, 6.486, 17.237], [3.953, 1.818, 8.246], [5.496, 2.608, 11.195], [2.821, 0.724, 5.738], [1.541, 4.247, 9.699], [9.991, 2.781, 5.578], [3.288, 3.172, 15.284], [9.069, 2.975, 8.047], [5.311, 4.219, 10.986], [6.768, 6.92, 7.298], [9.789, 1.638, 8.604], [0.836, 6.633, 6.557], [8.201, 9.386, 14.53], [7.237, 9.408, 7.052], [5.246, 10.407, 11.073], [10.46, 2.072, 10.022], [0.774, 3.317, 12.248], [3.229, 7.18, 5.484], [1.272, 0.677, 5.224], [3.503, 5.456, 20.197], [5.904, 2.526, 14.475], [5.888, 8.53, 9.326], [10.201, 6.905, 16.113], [7.682, 3.259, 18.712], [0.813, 4.561, 15.758], [10.141, 5.41, 23.816], [2.084, 5.416, 23.855], [7.652, 3.668, 22.047], [9.723, 8.699, 16.899], [0.936, 0.16, 23.436], [3.503, 1.416, 12.429], [10.178, 3.66, 21.859], [2.085, 8.909, 23.855], [10.316, 2.577, 17.774], [4.885, 5.422, 23.797], [0.234, 0.445, 19.669], [3.516, 8.914, 22.321], [7.364, 4.5, 17.135], [2.949, 5.429, 15.965], [5.609, 7.838, 18.919], [4.887, 1.921, 23.799], [0.446, 9.022, 20.016], [10.178, 7.162, 21.859], [4.927, 7.166, 21.838], [9.049, 1.697, 20.1], [6.223, 5.151, 19.519], [8.769, 5.418, 22.343], [1.87, 9.8, 13.748], [8.768, 1.918, 22.343], [0.936, 7.162, 23.438], [7.654, 7.17, 22.048], [6.177, 0.17, 23.431], [4.886, 8.919, 23.795], [3.596, 7.22, 19.117], [0.937, 3.661, 23.438], [2.398, 0.162, 22.037], [4.926, 3.665, 21.842], [1.748, 0.666, 18.178], [6.444, 10.132, 17.906], [0.798, 5.005, 19.878], [6.178, 3.669, 23.43], [9.109, 7.628, 18.567], [3.798, 8.974, 20.235], [7.326, 5.419, 23.86], [1.054, 2.364, 20.03], [2.4, 3.665, 22.04], [10.141, 8.918, 23.815], [7.809, 1.165, 18.205], [3.957, 2.505, 19.964], [2.088, 1.911, 23.855], [8.754, 4.627, 15.572], [6.178, 7.169, 23.427], [8.822, 5.557, 20.273], [10.002, 6.098, 13.544], [7.348, 6.883, 19.451], [5.821, 3.28, 19.994], [6.385, 1.325, 19.743], [3.517, 1.914, 22.323], [7.328, 1.921, 23.865], [7.65, 0.171, 22.049], [2.418, 3.798, 19.649], [7.326, 8.921, 23.861], [3.516, 5.417, 22.323], [5.722, 9.791, 19.827], [2.397, 7.165, 22.036], [8.768, 8.92, 22.342], [7.391, 8.842, 20.336], [9.817, 9.281, 14.762], [2.488, 3.944, 17.657], [4.925, 0.168, 21.842], [10.146, 1.911, 23.812], [10.176, 0.158, 21.856], [0.135, 7.029, 19.758], [9.799, 3.642, 19.511], [1.717, 7.141, 18.611], [8.514, 2.681, 13.804], [8.437, 6.749, 13.042], [7.501, 0.323, 14.303], [1.466, 2.422, 16.735], [5.161, 7.855, 11.832], [0.992, 8.007, 13.863], [9.427, 10.425, 18.089], [2.687, 6.376, 10.501], [2.297, 1.137, 13.934], [10.14, 3.768, 13.886], [3.903, 9.119, 17.518], [2.773, 0.781, 15.902], [7.02, 6.461, 17.334], [7.913, 8.419, 13.285], [1.168, 9.001, 16.523], [7.069, 5.885, 13.642], [5.214, 7.877, 14.981], [8.446, 6.734, 11.321], [1.213, 7.993, 11.869], [2.479, 9.968, 17.077], [5.771, 8.184, 16.781], [9.488, 5.031, 17.88], [5.244, 6.58, 13.359]]}, "structure_after_r2SCAN": {"cell_angstrom": [10.5, 10.5, 29.0], "elements": "Si O O O O O Si O O O O O Si Si O Si O O O Si O O O Si O Si Si Si O O Si Si O Si Si Si O O O Si Si O Si O O Si O O O O O Si O Si O O O O Si O Si O Si O O O O O O O O O O O O O O O Hf Hf O O O O O Hf Hf Hf Hf O O O O O O O Hf O Hf Hf O Hf O Hf Hf O O O O O Hf O O O O O O Hf O O O Hf O O Hf Hf O Hf O O Hf O Hf Hf O Hf O O O O O O Hf Hf O O Ge O Zr O Zr O O Zr Zr O O O O O O O O O Ge Zr O Zr", "tags": "110111110011111110000100100001110110001000001000001010101010001011100111111222121221212111212211212222212221112112122112121111122212212211122211111111111111111111111111", "positions_angstrom": [[0.511, 3.559, 10.591], [0.824, 2.849, 14.619], [5.498, 1.942, 7.704], [4.957, 5.17, 12.369], [6.986, 4.862, 10.758], [3.349, 8.968, 10.108], [2.082, 7.946, 10.354], [9.689, 4.499, 10.974], [8.62, 5.064, 6.604], [3.021, 6.167, 7.91], [8.22, 9.518, 15.59], [5.395, 5.604, 15.107], [4.937, 9.057, 10.523], [5.346, 3.984, 15.429], [6.029, 4.059, 16.957], [10.422, 6.062, 16.003], [4.364, 4.64, 9.818], [2.45, 4.68, 5.701], [6.457, 4.384, 7.933], [3.416, 8.642, 6.165], [3.221, 0.674, 7.344], [8.546, 5.805, 8.932], [1.993, 8.897, 6.961], [6.089, 3.212, 6.882], [8.294, 2.429, 15.938], [8.752, 9.887, 7.226], [2.376, 6.126, 6.395], [6.188, 8.374, 7.716], [5.011, 3.895, 5.878], [3.674, 1.639, 9.786], [2.942, 5.314, 9.391], [4.576, 1.536, 11.142], [9.232, 0.253, 5.927], [8.439, 5.479, 10.479], [7.747, 2.414, 14.426], [0.744, 7.982, 7.488], [3.233, 3.182, 7.697], [9.786, 8.64, 7.399], [1.035, 7.886, 9.102], [7.53, 5.58, 7.72], [8.826, 3.444, 6.505], [0.48, 1.343, 7.544], [0.002, 1.269, 5.985], [3.533, 9.895, 5.135], [3.008, 7.182, 14.303], [3.462, 3.5, 6.097], [7.404, 2.807, 6.034], [4.726, 8.61, 7.098], [8.807, 0.345, 8.545], [3.287, 2.171, 5.191], [4.586, 7.218, 16.998], [3.953, 1.818, 8.246], [5.619, 2.767, 11.172], [2.821, 0.724, 5.738], [1.622, 4.303, 9.652], [9.991, 2.781, 5.578], [3.744, 3.866, 15.348], [9.069, 2.975, 8.047], [5.443, 4.395, 11.055], [6.768, 6.92, 7.298], [9.789, 1.638, 8.604], [0.836, 6.633, 6.557], [8.699, 10.092, 14.124], [7.237, 9.408, 7.052], [5.271, 10.58, 11.038], [10.476, 2.125, 10.0], [1.01, 3.246, 12.127], [3.229, 7.18, 5.484], [1.272, 0.677, 5.224], [4.131, 6.136, 19.825], [6.211, 2.997, 14.495], [5.953, 8.648, 9.302], [10.576, 7.63, 15.576], [8.259, 4.016, 18.319], [1.249, 5.272, 15.452], [10.74, 6.171, 23.432], [2.683, 6.177, 23.471], [8.251, 4.429, 21.663], [10.154, 9.5, 16.508], [1.535, 0.921, 23.052], [3.562, 1.763, 12.376], [10.777, 4.42, 21.474], [2.684, 9.67, 23.471], [10.756, 3.293, 17.493], [5.485, 6.183, 23.413], [0.778, 1.186, 19.292], [4.115, 9.675, 21.936], [7.698, 5.388, 16.916], [3.452, 6.031, 15.909], [6.131, 8.636, 18.56], [5.486, 2.682, 23.414], [1.009, 9.754, 19.628], [10.777, 7.923, 21.475], [5.526, 7.927, 21.454], [9.579, 2.432, 19.748], [6.828, 5.913, 18.931], [9.368, 6.178, 21.959], [2.222, 10.05, 13.392], [9.368, 2.678, 21.958], [1.535, 7.923, 23.053], [8.253, 7.93, 21.663], [6.776, 0.931, 23.046], [5.485, 9.68, 23.41], [4.166, 7.939, 18.846], [1.537, 4.422, 23.053], [2.997, 0.923, 21.653], [5.525, 4.426, 21.458], [2.242, 1.365, 17.735], [6.992, 10.903, 17.565], [1.302, 5.766, 19.59], [6.778, 4.43, 23.046], [9.646, 8.423, 18.185], [4.338, 9.756, 19.853], [7.925, 6.18, 23.476], [1.573, 3.067, 19.691], [3.0, 4.426, 21.656], [10.74, 9.679, 23.43], [8.373, 1.923, 17.859], [4.408, 3.18, 19.664], [2.687, 2.672, 23.471], [9.137, 5.239, 15.363], [6.778, 7.93, 23.043], [9.334, 6.359, 19.898], [10.298, 6.443, 13.261], [7.908, 7.726, 19.089], [6.233, 4.016, 19.419], [6.891, 2.131, 19.381], [4.116, 2.675, 21.939], [7.928, 2.682, 23.481], [8.249, 0.932, 21.664], [2.881, 4.521, 19.387], [7.925, 9.682, 23.477], [4.116, 6.178, 21.938], [6.253, 10.586, 19.454], [2.997, 7.926, 21.652], [9.367, 9.681, 21.957], [7.93, 9.636, 19.971], [10.281, 10.314, 14.485], [2.804, 4.734, 17.439], [5.524, 0.928, 21.458], [10.745, 2.672, 23.427], [10.776, 0.919, 21.472], [0.679, 7.772, 19.361], [10.282, 4.406, 19.152], [2.304, 7.81, 18.265], [8.654, 3.359, 13.462], [8.772, 7.245, 12.803], [7.818, 0.911, 13.787], [1.862, 3.118, 16.365], [5.239, 8.056, 11.738], [1.431, 8.32, 13.748], [9.965, 11.144, 17.731], [2.724, 6.468, 10.491], [2.008, 1.468, 13.448], [10.328, 4.321, 13.589], [4.402, 9.952, 17.017], [2.868, 1.423, 15.314], [7.577, 7.351, 16.966], [8.7, 8.996, 12.933], [1.643, 9.541, 16.176], [7.374, 6.551, 13.52], [5.656, 8.49, 14.671], [8.659, 6.935, 11.111], [1.336, 8.203, 11.77], [2.904, 10.664, 16.586], [6.239, 8.972, 16.41], [10.014, 5.886, 17.554], [5.43, 6.938, 13.323]]}, "run_times": ["melt and quench of 2 cells with the learned potential PET-MAD, 64 runs (168 atoms): 2,061 to 4,903 s each on 4 vCPUs (AMD EPYC, Intel Xeon).", "r²SCAN relaxation, 128 runs (168 atoms): 101 to 600 s each on 16 vCPUs (AMD EPYC, Intel Xeon).", "HSE06 single point, 4 runs (168 atoms): 434 to 776 s each on 16 vCPUs (AMD EPYC, Intel Xeon)."]}